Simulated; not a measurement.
{"formula": "Ta2IrS6", "space_group": "C2/m", "property": "relaxed structure and formation energy", "method": {"name": "r²SCAN+rVV10", "program": "dft", "known_error": "On layered crystals in our tests, it missed measured formation enthalpies by 0.08 eV per atom and volumes by 1.9% on average. Its competing phases and elements may have used any of our builds. Put on one zero, their energies agreed within 0.13 meV per atom in nine of ten, but about one magnetic run in fifty ended in another state."}, "notes": ["A learned potential took the relaxation's first steps, and DFT finished it. No distortion of lower symmetry was looked for, except any that an order of spins or orbitals brings, so the crystal may be unstable against one.", "The values with spin–orbit coupling rest on a further run, with no atom moved. All the others leave it out.", "The hull is built from a list of measured and predicted phases of these elements, in the same method. Most of those were relaxed by a learned potential and then loosely by DFT, which in a few left the potential's cell as it was.", "In our tests the cohesive energies of 22 transition metals missed by 0.4 eV per atom on average, and a compound carries its elements' errors in proportion.", "The states at the Fermi level are averaged over about 0.1 eV.", "A label such as S1 counts that element's sites, in the structure's order.", "The formation energy is relative to fcc Ir, bcc Ta and orthorhombic S₈.", "Our list of phases has no other structure of this formula, so none was compared."], "values": {"formation_energy_eV_per_atom": -0.926, "energy_above_hull_meV_per_atom": 93, "cohesive_energy_eV_per_atom": 5.67, "band_gap_eV": 0.0, "states_at_fermi_level_per_eV_per_atom": 0.24, "unenhanced_sommerfeld_coefficient_mJ_per_K2_per_mol_of_atoms": 0.57, "density_g_per_cm3": 7.18, "volume_Å3_per_atom": 19.19, "magnetic_order": "none", "formation_energy_with_spin_orbit_eV_per_atom": -0.922, "band_gap_with_spin_orbit_eV": 0.0, "states_at_fermi_level_with_spin_orbit_per_eV_per_atom": 0.25, "dimensions_of_bonding": 2, "is_polar": false, "nearest_neighbours_Å": {"Ir–S": 2.32, "Ta–S": 2.47}, "neighbours": {"Ir": "4 S at 2.32 Å, 4 Ta at 3.20 Å and 2 Ir at 3.20 Å [IrS₄ square, angles 85 to 95°]", "Ta": "7 S (4 at 2.47, 2 at 2.49 and 1 at 2.61 Å), 2 Ir at 3.20 Å and 2 Ta at 3.20 Å", "S1": "1 Ir at 2.32 Å and 2 Ta at 2.49 Å", "S2": "1 Ir at 2.32 Å and 2 Ta at 2.47 Å", "S3": "3 Ta (2 at 2.47 and 1 at 2.61 Å)"}, "lowest_mixture_of_other_formulas": [{"formula": "TaIrS4", "space_group": "Pmn2_1", "share_of_atoms": 0.667, "formation_energy_eV_per_atom": -0.925, "structure_is_by_analogy": true}, {"formula": "TaS2", "space_group": "P6_3/mmc", "share_of_atoms": 0.333, "formation_energy_eV_per_atom": -1.209, "structure_is_from": "the Materials Project"}], "energy_above_that_mixture_meV_per_atom": 93}, "structure": {"cell": {"a": 12.05, "b": 3.205, "c": 9.994, "beta": 116.5}, "sites": [["Ir", "2a", 0, 0, 0], ["Ta", "4i", 0.3172, 0, 0.7077], ["S", "4i", 0.0096, 0, 0.2371], ["S", "4i", 0.2149, 0, 0.1248], ["S", "4i", 0.3392, 0, 0.4598]], "relaxed_in": "r²SCAN+rVV10", "before_relaxation": {"source": "a calculated one from the Alexandria database", "space_group": "C2/m", "cell": {"a": 13.527, "b": 3.214, "c": 10.57, "beta": 121.39}, "sites": [["Ir", "2a", 0, 0, 0], ["Ta", "4i", 0.3228, 0, 0.7078], ["S", "4i", 0.0175, 0, 0.2321], ["S", "4i", 0.2024, 0, 0.1314], ["S", "4i", 0.3286, 0, 0.4645]]}}, "notes_on_the_results": {"notes": ["Through its 4 S, Ir shares edges with 4 Ta. Through its 7 S, Ta shares faces with 2 Ta, and edges with 2 Ir and 2 Ta.", "The strongest bonds, judged by their lengths, form layers, and the shortest contact between those is S–S at 3.38 Å.", "No lower state came from starting with parallel or opposed spins. The first, coarse run had moments, which died in the relaxation."]}, "run_times": {"relaxation_and_ground_state": ["The learned potential PET-MAD, first guess at the structure, which DFT may not use (9 atoms): 11 s on 4 vCPUs (Intel Xeon).", "r²SCAN+rVV10 single point, 3 runs (9 atoms): from 13 s (225 k-points, light settings) to 15 s (54 k-points, spin-polarised) on 4 vCPUs (Intel Xeon), summing to 42 s.", "r²SCAN+rVV10 single point, 8 runs (light settings): from 3 s (9 atoms, 288 k-points) to 12 s (9 atoms, 225 k-points, spin-polarised) on 16 vCPUs, summing to 62 s.", "r²SCAN+rVV10 relaxation, 3 runs (9 atoms): from 8 s (525 k-points, 2 steps) to 28 s (225 k-points, spin-polarised, 8 steps) on 16 vCPUs, summing to 52 s.", "r²SCAN+rVV10 single point with band energies (9 atoms, 288 k-points, bands at 346 k-points): 17 s on 16 vCPUs (Intel Xeon).", "r²SCAN+rVV10 single point with density of states (9 atoms, 108 k-points, 864-point k-mesh for the density of states): 11 s on 16 vCPUs (AMD EPYC).", "r²SCAN+rVV10+SOC single point with density of states (9 atoms, 108 k-points, 864-point k-mesh for the density of states): 21 s on 16 vCPUs (AMD EPYC).", "Together these used 47 vCPU-minutes."]}}